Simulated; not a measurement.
{"formula": "TlEuI3", "space_group": "Cmcm", "property": "Mössbauer parameters", "of": {"nucleus": "151Eu"}, "method": {"name": "r²SCAN+rVV10", "program": "dft", "known_error": "In our tests its isomer shifts missed 26 measured ones by 1.3 mm/s on average, of a range of 14."}, "notes": ["The parameters are for atoms at rest. Velocities are for the γ ray of 21.54 keV. The coupling is eQVzz, for the ground level's tabulated quadrupole moment Q of +903 mb (Stone, IAEA, INDC(NDS)-0833, 2021).", "The isomer shift is against EuF₃, from the density at the nucleus by a straight line that is fitted to the measured shifts of 26 sites. It spreads the shifts of Eu(II) about half as widely again as they are measured. For Eu(III) it has held only in oxides and a fluoride. Beside Cl and Br, r²SCAN left that ion partly divalent, and its shift 4 mm/s too low. We haven't compared this nucleus's calculated couplings with measured ones.", "Spin–orbit coupling is left out, which can move the gradients at and beside Tl, Eu and I. In our tests it moved some heavy elements' by next to nothing, and Bi's in Bi₂Se₃ by over half.", "The gradients are those of the magnetic state, whose order, uneven filling of the orbitals or slight distortion can give a site a gradient or an asymmetry that the structure's symmetry forbids.", "The remaining notes are on the crystal's structure and ground state.", "r²SCAN can make the volume of a compound of divalent Eu 5% too small.", "r²SCAN puts europium's filled 4f states too high, so the real gap may be much wider than r²SCAN's.", "The ground state's two gaps alone don't show whether spin–orbit coupling has inverted the bands.", "With spin–orbit coupling a gap in r²SCAN+rVV10 is usually too narrow, unless the bands are inverted, so it needn't be nearer the real one than the gap without.", "r²SCAN+rVV10 can choose the wrong magnetic order, or give one to a crystal that really has none."], "caution": "The crystal's structure or ground state is in some doubt; see the notes after the results.", "structure": {"cell": {"a": 4.643, "b": 15.025, "c": 11.804}, "sites": [["Tl", "4c", 0, 0.2499, 0.25], ["Eu", "4a", 0, 0, 0], ["I", "4c", 0, 0.919, 0.25], ["I", "8f", 0, 0.3578, 0.5593]], "relaxed_in": "r²SCAN+rVV10", "starting_structure": "a calculated one, made by putting other elements into a structure from the Materials Project or the Crystallography Open Database and relaxing it with the learned potential PET-OMat"}, "values": {"sites": {"Eu": {"isomer_shift_mm_per_s": -13.3, "quadrupole_coupling_mm_per_s": 2.42, "Vzz_1e21_V_per_m2": 1.93, "asymmetry": 0.32, "Vzz_axis": "at 67° to its shortest bond (to I)"}}}, "ground_state": {"method": "r²SCAN+rVV10", "program": "dft", "energy_above_hull_meV_per_atom": 0, "magnetic_order": "ferromagnetic", "kind_of_order_is_decided_in_this_method": false}, "notes_on_the_results": {"notes": ["No hyperfine field is given, since in our tests at Eu and Gd its contact part was 3 to 8 times the whole measured field.", "The remaining notes are on the crystal's structure and ground state.", "The magnetic order is undecided, since the lowest states are too close to rank with confidence.", "The gap depends on the order: in r²SCAN+rVV10 and on the same k-points, another state, with opposed spins and no net moment, has a gap that is 0.10 eV wider."]}, "run_times": {"this_property": ["r²SCAN+rVV10 single point with electric field gradients (10 atoms, 96 k-points, spin-polarised): 38 s on 16 vCPUs (Intel Xeon)."]}}